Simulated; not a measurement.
{"formula": "CaLaMg4Ir2", "space_group": "Amm2", "property": "plasma frequency and Fermi velocity", "method": {"name": "r²SCAN", "program": "The DFT code and BoltzTraP2 26.3.1", "known_error": "In our tests on 28 metals, its plasma frequencies missed the measured ones by 13% in the median and were mostly too high, most of all in the magnets Fe and FeSn, at 1.7 and 2.6 times the measured."}, "notes": ["BoltzTraP2 interpolated the bands from 535 irreducible k-points. The sums over the Fermi surface are at 300 K, without spin–orbit coupling. The plasma frequency is Drude's, unscreened. All electrons are taken to have one mean free path λ, which isn't calculated. Correlations that make electrons heavier are left out."], "structure": {"cell": {"a": 8.236, "b": 4.264, "c": 10.278}, "sites": [["Ca", "2a", 0, 0, 0], ["La", "2b", 0.5, 0, 0.1112], ["Mg", "4c", 0.1832, 0, 0.7182], ["Mg", "4c", 0.3042, 0, 0.3919], ["Ir", "2a", 0, 0, 0.2878], ["Ir", "2b", 0.5, 0, 0.8201]], "relaxed_in": "r²SCAN", "starting_structure": "a calculated one from the Open Quantum Materials Database"}, "values": {"plasma_frequency_eV": 3.39, "rms_fermi_velocity_1e5_m_per_s": 4.55, "resistivity_times_mean_free_path_1e-16_ohm_m2": 20.9, "lowest_plasma_frequency_eV": 2.6, "highest_plasma_frequency_eV": 3.72, "resistivity_times_mean_free_path_along_best_axis_1e-16_ohm_m2": 16.5, "resistivity_times_mean_free_path_along_worst_axis_1e-16_ohm_m2": 31.6}, "ground_state": {"method": "r²SCAN", "program": "dft", "energy_above_hull_meV_per_atom": 21, "magnetic_order": "none"}, "notes_on_the_results": {"notes": ["The plasma frequency is 3.72 eV along a, 3.71 along b and 2.60 along c, with a root mean square of 3.39. On their own k-mesh, these sums have 0.48 states per eV and atom at the Fermi level.", "The resistivity times λ is 16.5 × 10⁻¹⁶ Ω m² along b, 19.4 along a and 31.6 along c, with a harmonic mean of 20.9."]}, "run_times": {"this_property": ["r²SCAN single point with band energies (8 atoms, 240 k-points, bands at 88 k-points): 40 s on 4 vCPUs (AMD EPYC).", "r²SCAN single point with band energies, 4 runs (8 atoms, 240 k-points): from 15 s (bands at 204 k-points) to 24 s (bands at 535 k-points) on 16 vCPUs (AMD EPYC), summing to 81 s.", "BoltzTraP2, band interpolation and Boltzmann transport, 3 runs (8 atoms, 5 bands): from 3 s (88 irreducible k-points) to 5 s (535 irreducible k-points) on 4 vCPUs (AMD EPYC), summing to 11 s.", "Together these used 25 vCPU-minutes."]}}